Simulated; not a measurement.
{"formula": "NaBeInBr4", "space_group": "P2_1/m", "property": "effective masses", "method": {"name": "r²SCAN+rVV10 without spin–orbit coupling or phonons, as the bare bands' conductivity masses, averaged over each edge's carriers at 300 K", "program": "The DFT code and BoltzTraP2 26.3.1", "known_error": "In our tests against HSE06 with spin–orbit coupling, r²SCAN's mean masses were 8% off for the electrons of 12 semiconductors and 13% off for the holes of nine, which were mostly too light."}, "notes": ["A carrier's mass is the harmonic mean over directions.", "The distance to the next band is the least at one k-point, among the states within 0.1 eV of the edge.", "Spin–orbit coupling on its heavy atoms can change the masses markedly.", "Coordinates of k are in the reciprocal axes of the conventional cell.", "The remaining notes are on the crystal's structure and ground state.", "The gap of a halide in r²SCAN+rVV10 is typically 25 to 35% too narrow, by our tests."], "structure": {"cell": {"a": 6.68, "b": 7.064, "c": 8.71, "beta": 108.71}, "sites": [["Na", "2e", 0.2316, 0.25, 0.0559], ["Be", "2e", 0.7901, 0.25, 0.1884], ["In", "2e", 0.259, 0.25, 0.5736], ["Br", "2e", 0.5902, 0.25, 0.9356], ["Br", "2e", 0.607, 0.25, 0.356], ["Br", "4f", -0.001, 0.5033, 0.7665]], "relaxed_in": "r²SCAN+rVV10", "starting_structure": "a calculated one from the Alexandria database"}, "values": {"electron_mass_mₑ": 0.77, "electron_masses_by_direction_mₑ": {"at 2° from the normal to the ab plane": 0.57, "along b": 0.84, "at 2° from a": 1.1}, "electron_density_of_states_mass_mₑ": 0.77, "effective_density_of_conduction_states_at_300_K_per_cm3": 1.7e+19, "conduction_bottom_at": "Γ", "distance_to_the_next_conduction_band_eV": 0.38, "hole_mass_mₑ": 0.91, "hole_masses_by_direction_mₑ": {"at 4° from the normal to the ab plane": 0.61, "along b": 1.1, "at 4° from a": 1.3}, "hole_density_of_states_mass_mₑ": 1.5, "effective_density_of_valence_states_at_300_K_per_cm3": 4.4e+19, "valence_top_at": "near k = (0, 0.38, 0.5)", "distance_to_the_next_valence_band_eV": 0.0}, "ground_state": {"method": "r²SCAN+rVV10", "program": "dft", "energy_above_hull_meV_per_atom": 11, "magnetic_order": "none"}, "run_times": {"this_property": ["r²SCAN+rVV10 single point with band energies, 6 runs (14 atoms, 24 k-points): from 9 s (bands at 48 k-points) to 25 s (bands at 320 k-points) on 16 vCPUs, summing to 92 s.", "r²SCAN+rVV10 single point with band energies (14 atoms, 24 k-points, bands at 1 k-point): 9 s on 4 vCPUs (Intel Xeon).", "BoltzTraP2, band interpolation and Boltzmann transport (14 atoms, 4 bands, 634 irreducible k-points): 34 s on 4 vCPUs (AMD EPYC).", "Together these used 27 vCPU-minutes."]}}